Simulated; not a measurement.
{"material": "amorphous SiO₂/largely crystalline HfO₂ with an oxide layer of 50% Ge and 50% La, at 3.6×10¹⁴ cations/cm²", "family": "thinner and thicker dipole layers between amorphous silica and largely crystalline hafnia", "design": {"dopant": "La", "codopant": "Ge", "share": 50, "cations": 4}, "added_cations_1e14_per_cm2": {"Ge": 1.81, "La": 1.81}, "method": "Learned potentials made this structure. NEP89 quenched the two films, and PET-MAD relaxed them, and then, with every mass set to 25 u, melted the middle of the stack at 5000 K, held it at 3200 K for 4.5 ps, cooled it to 1400 K in 9 ps and then to 100 K, and relaxed it. r²SCAN at 500 eV (PAW, Γ point, dipole correction) then relaxed it for up to 12 steps, towards 0.12 eV/Å. Atoms tagged 0 stayed where the potentials put them, and those tagged 2 moved as one body. The undoped stacks' and crystalline oxides' values were calculated beforehand in the DFT code, with the same PAW files. A threshold shift is the vacuum step of a blank, which is the same stack with a layer of HfO₂, less this stack's. The blank's layer has as many cations as this one. What HSE06 adds to the blank is taken from a blank with eight. No cell was tested for whether bonds still join the silica to the hafnia.", "check_against_measurements": "At this dose the method failed its check. With La, Al and Y, mean shifts from the blank were 0.165 V off, where predicting no shift gives 0.166, though the three came out in the measured order. From the stack with no layer, which wasn't the check's zero, they were 0.05 V off. The measured values were interpolated or scaled from other doses, and the other elements and quantities are unchecked at this one. No measured shift was compared for Ge. Measured with La alone, in other stacks: −55 mV for each 10¹⁴/cm² (Suarez-Segovia et al., IEEE Electron Device Letters), and −0.35 V from a cap of unknown dose (Sato et al., VLSI Symposium 2008).", "limits": "There is no silicon channel, gate metal or fixed charge, and the layer was put at the interface by hand. The potentials have no explicit long-range electrostatics. PET-MAD's energies favour large dipoles more than r²SCAN's do, so it probably exaggerates differences between layers. The slab's free faces can set its gap. The melt's height is fixed by an assumed volume for each oxide, which the added thickness mostly repeats.", "note": "This is one small glass. Its step scatters from glass to glass by 0.6 to 1.2 V, depending on the layer, so only the mean of many is a prediction. A state's shares are as the DFT code divides it among the atoms, and another division would give other shares.", "zero_of_the_shifts": "The blank only adds HfO₂ to HfO₂, which should shift nothing, yet its vacuum step lies 0.21 ± 0.05 V from that of the stack with no layer, for an unknown cause. So the zero of these shifts is unsure by about that much, and those from the blank were mostly more negative than the measured ones.", "threshold_shift_of_all_cells_V": {"mean": -0.225, "standard_error": 0.069, "cells": 127, "mean_from_the_stack_with_no_layer": -0.007}, "r2SCAN": {"vacuum_step_hafnia_less_silica_eV": -0.598, "slab_gap_eV": 4.041, "highest_filled_state_shares": {"Si": 0.0, "O": 0.95, "Hf": 0.05, "Ge": 0.0, "La": 0.0}, "lowest_empty_state_shares": {"Si": 0.01, "O": 0.44, "Hf": 0.5, "Ge": 0.04, "La": 0.01}, "threshold_shift_V": -0.74, "largest_force_left_eV_per_angstrom": 0.114, "dopants": {"Ge": {"effective_coordination_number": 4.45, "oxygen_bond_angstrom": 1.795, "share_of_its_oxygens_on_Si": 0.12, "share_of_its_oxygens_on_Hf": 0.75}, "La": {"effective_coordination_number": 6.06, "oxygen_bond_angstrom": 2.438, "share_of_its_oxygens_on_Si": 0.64, "share_of_its_oxygens_on_Hf": 0.55}}, "Si_O_Si_bridges": 42, "oxygens_on_one_Si": 12, "O_O_bonds": 0}, "structure_from_the_learned_potentials": {"cell_angstrom": [10.5, 10.5, 28.0], "elements": "Si O O O O Si Si O O O Si O Si O O Si Si O Si Si O O O O O O O Si O O Si O O O O O O O Si O Si Si O O Si O Si O O O O Si O O O O Si O O O Si O O Si O O Si O O Si Si Si O O O O Hf O O Hf Hf O O O O O Hf O O O O O Hf O O O Hf O O O O O O Hf O O Hf Hf Hf O O O O O Hf O O Hf Hf Hf O O Hf O O Hf O O O O Hf Hf O O Hf O Hf O Hf Hf O Hf Hf O Ge Ge O O O O La O O La O", "tags": "11111010010010001101010101001101001111001001101010010010000111100101101111211121121112111212112221221111212212122111111222222121212211222212222211111111111", "positions_angstrom": [[9.288, 9.922, 15.984], [5.285, 4.122, 10.625], [1.587, 8.078, 11.086], [9.538, 8.665, 16.914], [7.15, 6.862, 14.121], [1.683, 9.349, 5.903], [9.14, 6.963, 9.532], [3.358, 4.165, 8.498], [4.925, 0.256, 5.66], [8.297, 8.168, 10.077], [9.61, 0.079, 6.087], [5.833, 0.377, 8.127], [4.067, 0.613, 12.771], [0.012, 7.313, 8.779], [5.95, 8.423, 5.331], [5.747, 9.278, 8.397], [7.66, 1.682, 9.869], [4.234, 2.168, 12.22], [7.364, 8.308, 6.175], [7.264, 9.209, 10.718], [2.105, 6.207, 7.746], [0.969, 6.045, 12.789], [8.967, 1.576, 5.909], [0.414, 1.757, 14.392], [4.511, 8.769, 7.452], [3.358, 10.161, 11.638], [7.072, 8.589, 7.758], [4.584, 9.181, 5.857], [1.915, 7.933, 15.539], [1.01, 10.269, 12.438], [1.116, 0.447, 8.208], [5.55, 0.218, 13.244], [8.209, 4.13, 6.599], [3.106, 8.949, 5.18], [10.483, 0.141, 19.174], [6.929, 2.313, 18.696], [7.937, 0.128, 10.29], [5.805, 9.044, 9.978], [8.014, 2.541, 6.831], [8.266, 6.064, 8.499], [9.27, 2.544, 12.21], [0.682, 6.831, 7.374], [0.907, 7.991, 6.296], [8.392, 2.711, 10.869], [6.183, 7.493, 12.952], [1.533, 2.036, 8.193], [0.025, 0.443, 13.506], [8.243, 2.182, 8.403], [1.542, 5.451, 10.212], [2.145, 10.183, 7.214], [6.48, 2.259, 6.423], [1.833, 9.705, 11.172], [10.131, 0.107, 7.644], [10.202, 5.732, 6.718], [7.048, 8.721, 12.248], [7.892, 6.78, 6.006], [8.597, 5.654, 6.95], [3.987, 2.076, 7.233], [8.492, 9.428, 5.767], [9.822, 6.397, 10.924], [0.99, 6.564, 11.278], [3.954, 6.247, 9.808], [6.092, 1.791, 10.224], [5.31, 1.259, 6.864], [0.48, 10.253, 5.209], [3.557, 2.063, 9.864], [3.064, 2.584, 8.431], [1.362, 10.36, 9.74], [5.93, 6.4, 11.741], [2.675, 5.5, 9.066], [4.651, 5.546, 11.136], [4.82, 2.594, 10.74], [3.29, 2.521, 18.745], [7.271, 6.35, 17.294], [1.83, 9.232, 21.007], [9.783, 6.115, 16.89], [8.31, 7.374, 15.929], [10.085, 9.847, 14.587], [8.828, 9.232, 21.005], [6.262, 0.302, 15.071], [3.817, 7.762, 15.302], [3.58, 8.906, 22.819], [3.189, 3.15, 15.428], [8.882, 3.397, 17.244], [5.481, 8.136, 18.608], [1.825, 1.259, 20.805], [1.83, 4.089, 18.778], [0.052, 4.991, 19.214], [0.039, 4.405, 14.84], [5.329, 3.98, 21.005], [9.385, 0.864, 16.71], [8.83, 3.984, 21.009], [5.298, 9.948, 18.124], [3.191, 0.735, 14.148], [3.578, 1.213, 22.76], [0.078, 6.465, 22.77], [3.58, 10.345, 21.289], [2.018, 5.062, 17.06], [7.079, 6.464, 22.765], [1.83, 3.984, 21.004], [9.741, 7.028, 14.572], [7.22, 10.351, 18.889], [3.618, 10.356, 19.103], [5.217, 3.184, 18.922], [0.082, 3.654, 22.818], [4.388, 6.465, 16.711], [5.329, 7.759, 22.395], [0.078, 10.347, 21.29], [9.331, 2.699, 15.358], [7.078, 3.654, 22.82], [5.059, 4.153, 17.153], [0.078, 8.907, 22.818], [8.827, 1.26, 20.808], [3.56, 5.161, 12.207], [5.472, 6.243, 18.445], [4.994, 9.245, 16.166], [2.979, 5.653, 14.815], [8.652, 1.276, 18.643], [8.768, 5.074, 18.241], [8.828, 7.76, 22.396], [8.83, 6.511, 20.811], [3.58, 6.464, 22.767], [5.328, 2.508, 22.395], [5.326, 1.259, 20.809], [0.078, 1.214, 22.762], [1.788, 0.9, 18.647], [7.077, 8.905, 22.82], [7.714, 9.46, 15.536], [5.327, 6.507, 20.812], [7.548, 1.706, 15.156], [8.829, 2.508, 22.394], [1.828, 7.761, 22.399], [2.201, 0.599, 16.717], [6.85, 4.888, 19.218], [0.079, 5.099, 21.296], [5.33, 9.23, 21.003], [3.58, 5.097, 21.294], [7.08, 1.213, 22.766], [0.845, 6.221, 15.535], [7.08, 5.096, 21.293], [1.828, 6.511, 20.814], [1.829, 2.509, 22.391], [7.08, 10.347, 21.292], [3.579, 3.655, 22.819], [3.355, 1.437, 15.786], [3.631, 4.777, 16.244], [0.138, 3.339, 11.996], [5.001, 1.209, 16.478], [4.767, 7.941, 13.567], [8.524, 3.303, 13.477], [2.062, 3.828, 13.219], [3.821, 5.032, 19.215], [9.289, 0.96, 12.581], [9.073, 5.519, 13.044], [0.721, 2.548, 18.34]]}, "structure_after_r2SCAN": {"cell_angstrom": [10.5, 10.5, 28.0], "elements": "Si O O O O Si Si O O O Si O Si O O Si Si O Si Si O O O O O O O Si O O Si O O O O O O O Si O Si Si O O Si O Si O O O O Si O O O O Si O O O Si O O Si O O Si O O Si Si Si O O O O Hf O O Hf Hf O O O O O Hf O O O O O Hf O O O Hf O O O O O O Hf O O Hf Hf Hf O O O O O Hf O O Hf Hf Hf O O Hf O O Hf O O O O Hf Hf O O Hf O Hf O Hf Hf O Hf Hf O Ge Ge O O O O La O O La O", "tags": "11111010010010001101010101001101001111001001101010010010000111100101101111211121121112111212112221221111212212122111111222222121212211222212222211111111111", "positions_angstrom": [[9.128, 9.927, 15.932], [5.258, 4.099, 10.682], [1.525, 8.074, 11.09], [9.403, 8.707, 16.906], [7.038, 6.866, 14.18], [1.683, 9.349, 5.903], [9.13, 6.975, 9.528], [3.358, 4.165, 8.498], [4.925, 0.256, 5.66], [8.295, 8.185, 10.082], [9.61, 0.079, 6.087], [5.833, 0.377, 8.127], [4.012, 0.565, 12.778], [0.012, 7.313, 8.779], [5.95, 8.423, 5.331], [5.747, 9.278, 8.397], [7.609, 1.681, 9.858], [4.189, 2.121, 12.237], [7.364, 8.308, 6.175], [7.237, 9.199, 10.734], [2.105, 6.207, 7.746], [0.891, 6.057, 12.788], [8.967, 1.576, 5.909], [0.321, 1.758, 14.38], [4.511, 8.769, 7.452], [3.288, 10.133, 11.645], [7.072, 8.589, 7.758], [4.584, 9.181, 5.857], [1.805, 7.859, 15.599], [0.915, 10.284, 12.417], [1.116, 0.447, 8.208], [5.494, 0.153, 13.234], [8.209, 4.13, 6.599], [3.106, 8.949, 5.18], [10.299, -0.117, 19.166], [6.808, 2.032, 18.639], [7.889, 0.13, 10.299], [5.788, 9.028, 9.975], [8.014, 2.541, 6.831], [8.266, 6.064, 8.499], [9.143, 2.59, 12.208], [0.682, 6.831, 7.374], [0.907, 7.991, 6.296], [8.282, 2.742, 10.86], [6.102, 7.485, 12.981], [1.533, 2.036, 8.193], [-0.078, 0.465, 13.479], [8.243, 2.182, 8.403], [1.527, 5.46, 10.201], [2.145, 10.183, 7.214], [6.48, 2.259, 6.423], [1.767, 9.697, 11.177], [10.131, 0.107, 7.644], [10.202, 5.732, 6.718], [7.002, 8.682, 12.255], [7.892, 6.78, 6.006], [8.597, 5.654, 6.95], [3.987, 2.076, 7.233], [8.492, 9.428, 5.767], [9.786, 6.376, 10.907], [0.945, 6.552, 11.275], [3.951, 6.231, 9.822], [6.034, 1.777, 10.192], [5.31, 1.259, 6.864], [0.48, 10.253, 5.209], [3.518, 2.072, 9.877], [3.064, 2.584, 8.431], [1.336, 10.354, 9.734], [5.881, 6.372, 11.785], [2.675, 5.5, 9.066], [4.607, 5.522, 11.171], [4.783, 2.573, 10.77], [3.127, 2.308, 18.738], [7.115, 6.371, 17.422], [1.627, 8.933, 21.001], [9.654, 6.167, 17.006], [8.174, 7.352, 16.005], [9.906, 9.865, 14.53], [8.625, 8.933, 20.999], [6.094, 0.264, 15.1], [3.684, 7.64, 15.291], [3.377, 8.607, 22.814], [3.028, 3.042, 15.429], [8.65, 3.579, 17.041], [5.045, 7.917, 18.626], [1.622, 0.961, 20.799], [1.654, 3.886, 18.766], [-0.128, 4.756, 19.213], [-0.078, 4.416, 14.836], [5.126, 3.682, 21.0], [9.2, 0.854, 16.701], [8.627, 3.685, 21.003], [5.05, 9.722, 18.151], [3.14, 0.652, 14.157], [3.375, 0.914, 22.754], [-0.125, 6.166, 22.764], [3.377, 10.046, 21.283], [1.873, 4.916, 17.08], [6.876, 6.165, 22.759], [1.627, 3.685, 20.998], [9.618, 7.005, 14.654], [7.002, 10.0, 18.93], [3.368, 10.123, 19.104], [5.078, 2.949, 18.843], [-0.122, 3.355, 22.813], [4.253, 6.314, 16.68], [5.126, 7.461, 22.39], [-0.125, 10.048, 21.284], [9.154, 2.685, 15.35], [6.874, 3.356, 22.815], [4.906, 4.016, 17.14], [-0.125, 8.609, 22.813], [8.624, 0.962, 20.803], [3.485, 5.138, 12.207], [5.268, 6.034, 18.456], [4.838, 9.117, 16.18], [2.809, 5.558, 14.82], [8.437, 0.855, 18.692], [8.591, 5.047, 18.281], [8.625, 7.462, 22.39], [8.627, 6.213, 20.805], [3.377, 6.165, 22.762], [5.125, 2.21, 22.389], [5.123, 0.96, 20.803], [-0.125, 0.915, 22.756], [1.589, 0.696, 18.625], [6.874, 8.606, 22.814], [7.553, 9.433, 15.547], [5.124, 6.208, 20.806], [7.38, 1.654, 15.119], [8.626, 2.21, 22.389], [1.625, 7.462, 22.393], [2.029, 0.464, 16.684], [6.649, 4.635, 19.192], [-0.124, 4.8, 21.29], [5.127, 8.932, 20.997], [3.377, 4.799, 21.288], [6.876, 0.914, 22.76], [0.689, 6.17, 15.642], [6.876, 4.797, 21.288], [1.624, 6.213, 20.808], [1.626, 2.21, 22.385], [6.877, 10.048, 21.286], [3.376, 3.356, 22.813], [3.197, 1.335, 15.806], [3.471, 4.658, 16.236], [-0.011, 3.424, 12.003], [4.822, 1.11, 16.552], [4.666, 7.914, 13.563], [8.383, 3.324, 13.477], [1.93, 3.833, 13.232], [3.64, 4.793, 19.206], [9.204, 1.004, 12.548], [8.996, 5.549, 13.061], [0.547, 2.35, 18.306]]}, "run_times": ["melt and quench of 2 cells with the learned potential PET-MAD, 64 runs (155 atoms): 2,180 to 5,433 s each on 4 vCPUs (AMD EPYC, Intel Xeon).", "r²SCAN relaxation, 128 runs (155 atoms): 104 to 811 s each on 16 vCPUs (AMD EPYC, Intel Xeon).", "HSE06 single point, 4 runs (155 atoms): 494 to 588 s each on 16 vCPUs (AMD EPYC)."]}